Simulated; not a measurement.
{"material": "Pd(001) on N-ended Ta₂N(0001) (ε-Fe₂N structure)", "family": "metal films on ceramics with which they would react", "design": {"metal": "Pd(001)", "substrate": "Ta2N(0001):N"}, "interface": "Pd(001) on N-ended Ta₂N(0001) (ε-Fe₂N structure)", "metal_structure": "fcc", "model": "A clean film on a clean face, at 0 K. It is strained to a common cell with at least six of its atoms to a layer, and never to a smaller one or a multiple of that, even where the two lattices match, so it usually meets the face at many different sites. The work of adhesion is the work to part them, or twice the metal's surface energy if that is less. The contact angle follows from it by the Young–Dupré equation.", "method": "r²SCAN+rVV10 with PAW at 450 eV, in the DFT code. The learned potential PET-MAD searched for the face's reconstruction and the film's placing, and DFT relaxed the lowest that it found, with the ceramic's lower half held and the film's outer layers rigid. There is no dipole correction. Each material's crystal and surface energy, and an insulator's band edges, were calculated once beforehand, and aren't among this design's timed runs.", "check_against_measurements": {"summary": "This method failed its check. On 45 pairs that would react, changes in the work of adhesion were 1.3 J/m² from those of liquid drops, mostly read at second hand, where 0.45 was allowed and predicting none gives 0.94. Under half of the large changes had the right sign. The drops' works were divided by 0.78, for temperature. A real drop lies on the products of its reaction, while this film lies on the unreacted crystal. The angle was not scored, and the height and any barrier are unchecked.", "properties": {}}, "warnings": ["This face's ending names its highest atoms, or an ionic crystal's highest cation, which needn't make up its whole outer plane."], "work_of_adhesion_J_per_m2": 2.55, "work_to_part_J_per_m2": 2.55, "work_to_part_before_sides_relax_J_per_m2": 2.79, "work_to_part_by_PET_MAD_J_per_m2": 2.24, "given_back_as_sides_relax_J_per_m2": {"film": 0.15, "ceramic": 0.09}, "contact_angle_degrees": 78, "metal_surface_energy_J_per_m2": 2.1, "ceramic_surface_energy_mean_of_both_faces_J_per_m2": 3.24, "first_layer_above_highest_ceramic_atom_angstrom": 1.67, "first_layer_to_nearest_ceramic_atom": {"Pd–Ta": {"least_angstrom": 2.78, "mean_angstrom": 2.98, "film_atoms": 10, "film_atoms_near_the_least": 7, "near_means_within_angstrom": 0.35}, "Pd–N": {"least_angstrom": 1.97, "mean_angstrom": 2.31, "film_atoms": 10, "film_atoms_near_the_least": 7, "near_means_within_angstrom": 0.35}}, "in_the_top_angstrom_of_a_cell_of_the_bare_face": "2 N and 3 Ta", "area_angstrom2": 72.4, "film_principal_strains": [-0.0032, -0.0408], "angle_as_laid_between_film_shortest_in_plane_bond_and_face_shortest_repeat_degrees": 0.0, "k_mesh": [5, 2, 1], "crystals": ["Ta₂N is indexed in P-31m, with a = 5.279 Å, c = 4.921 Å, as DFT relaxed it. It started from the Materials Project's entry mp-1079438, which PET-MAD relaxed first."], "structure_relaxed_by_PET_MAD": {"cell_angstrom": [[5.279, 0.0, 0.0], [2.639, 13.715, 0.0], [0.0, 0.0, 27.098]], "elements": ["Ta", "Ta", "Ta", "Ta", "Ta", "Ta", "Ta", "Ta", "Ta", "N", "N", "N", "Ta", "Ta", "Ta", "Ta", "Ta", "Ta", "Ta", "Ta", "Ta", "N", "N", "N", "N", "N", "N", "Ta", "Ta", "Ta", "Ta", "Ta", "Ta", "Ta", "Ta", "Ta", "N", "N", "N", "Ta", "Ta", "Ta", "Ta", "Ta", "Ta", "Ta", "Ta", "Ta", "N", "N", "N", "N", "N", "N", "Pd", "Pd", "Pd", "Pd", "Pd", "Pd", "Pd", "Pd", "Pd", "Pd", "Pd", "Pd", "Pd", "Pd", "Pd", "Pd", "Pd", "Pd", "Pd", "Pd", "Pd", "Pd", "Pd", "Pd", "Pd", "Pd", "Pd", "Pd", "Pd", "Pd", "Pd", "Pd", "Pd", "Pd", "Pd", "Pd", "Pd", "Pd", "Pd", "Pd"], "positions_angstrom": [[1.722, 2.978, 5.5], [4.362, 7.549, 5.5], [7.001, 12.121, 5.5], [4.36, 1.595, 5.501], [1.721, 6.167, 5.501], [4.36, 10.738, 5.501], [4.482, 13.714, 5.504], [4.483, 4.571, 5.504], [1.843, 9.143, 5.504], [0.001, 0.0, 6.625], [2.64, 4.572, 6.625], [5.28, 9.144, 6.625], [0.874, 1.514, 7.87], [3.513, 6.085, 7.87], [6.152, 10.657, 7.87], [3.513, 3.058, 7.87], [6.152, 7.63, 7.87], [3.513, 12.202, 7.87], [3.531, 0.0, 7.868], [0.892, 4.572, 7.868], [3.531, 9.143, 7.868], [2.639, 1.524, 9.115], [5.279, 6.096, 9.115], [2.639, 10.667, 9.115], [5.279, 3.048, 9.115], [2.64, 7.62, 9.115], [5.279, 12.191, 9.115], [1.756, 3.046, 10.369], [4.399, 7.615, 10.393], [7.034, 12.184, 10.366], [4.396, 1.524, 10.363], [1.753, 6.098, 10.373], [4.401, 10.667, 10.391], [1.764, -0.005, 10.367], [4.402, 4.576, 10.37], [7.048, 9.141, 10.391], [-0.003, -0.003, 11.555], [2.634, 4.574, 11.563], [5.285, 9.146, 11.59], [0.885, 1.526, 12.777], [3.52, 6.104, 12.791], [6.167, 10.667, 12.85], [3.528, 3.042, 12.789], [6.165, 7.622, 12.846], [3.514, 12.171, 12.776], [3.514, 0.002, 12.797], [6.162, 4.565, 12.827], [3.545, 9.142, 12.869], [2.629, 1.535, 13.751], [5.263, 6.078, 13.763], [2.638, 10.683, 13.858], [5.272, 3.014, 13.776], [2.639, 7.605, 13.833], [5.25, 12.212, 13.745], [5.203, 3.786, 15.634], [7.844, 3.884, 15.266], [7.906, 6.498, 15.603], [7.868, 9.261, 15.575], [7.911, 12.035, 15.555], [7.882, 14.647, 15.339], [5.268, 6.584, 15.683], [5.236, 9.243, 15.154], [10.554, 11.943, 15.698], [10.524, 14.75, 15.669], [3.925, 2.409, 17.604], [6.563, 2.413, 17.59], [6.58, 5.135, 17.626], [6.568, 7.919, 17.622], [6.571, 10.609, 17.625], [6.585, 13.384, 17.632], [9.195, 5.133, 17.624], [9.22, 7.916, 17.623], [9.217, 10.609, 17.616], [9.197, 13.387, 17.629], [5.245, 3.776, 19.652], [7.885, 3.776, 19.652], [7.885, 6.519, 19.652], [7.885, 9.262, 19.652], [7.885, 12.005, 19.652], [7.885, 14.748, 19.652], [5.245, 6.519, 19.652], [5.245, 9.262, 19.652], [10.524, 12.005, 19.652], [10.524, 14.748, 19.652], [3.926, 2.405, 21.598], [6.565, 2.405, 21.598], [6.565, 5.148, 21.598], [6.565, 7.891, 21.598], [6.565, 10.634, 21.598], [6.565, 13.377, 21.598], [9.204, 5.148, 21.598], [9.204, 7.891, 21.598], [9.204, 10.634, 21.598], [9.204, 13.377, 21.598]]}, "structure_relaxed_by_DFT": {"cell_angstrom": [[5.279, 0.0, 0.0], [2.639, 13.715, 0.0], [0.0, 0.0, 27.098]], "elements": ["Ta", "Ta", "Ta", "Ta", "Ta", "Ta", "Ta", "Ta", "Ta", "N", "N", "N", "Ta", "Ta", "Ta", "Ta", "Ta", "Ta", "Ta", "Ta", "Ta", "N", "N", "N", "N", "N", "N", "Ta", "Ta", "Ta", "Ta", "Ta", "Ta", "Ta", "Ta", "Ta", "N", "N", "N", "Ta", "Ta", "Ta", "Ta", "Ta", "Ta", "Ta", "Ta", "Ta", "N", "N", "N", "N", "N", "N", "Pd", "Pd", "Pd", "Pd", "Pd", "Pd", "Pd", "Pd", "Pd", "Pd", "Pd", "Pd", "Pd", "Pd", "Pd", "Pd", "Pd", "Pd", "Pd", "Pd", "Pd", "Pd", "Pd", "Pd", "Pd", "Pd", "Pd", "Pd", "Pd", "Pd", "Pd", "Pd", "Pd", "Pd", "Pd", "Pd", "Pd", "Pd", "Pd", "Pd"], "positions_angstrom": [[1.722, 2.978, 5.5], [4.362, 7.549, 5.5], [7.001, 12.121, 5.5], [4.36, 1.595, 5.501], [1.721, 6.167, 5.501], [4.36, 10.738, 5.501], [4.482, 13.714, 5.504], [4.483, 4.571, 5.504], [1.843, 9.143, 5.504], [0.001, 0.0, 6.625], [2.64, 4.572, 6.625], [5.28, 9.144, 6.625], [0.874, 1.514, 7.87], [3.513, 6.085, 7.87], [6.152, 10.657, 7.87], [3.513, 3.058, 7.87], [6.152, 7.63, 7.87], [3.513, 12.202, 7.87], [3.531, 0.0, 7.868], [0.892, 4.572, 7.868], [3.531, 9.143, 7.868], [2.639, 1.524, 9.115], [5.279, 6.096, 9.115], [2.639, 10.667, 9.115], [5.279, 3.048, 9.115], [2.64, 7.62, 9.115], [5.279, 12.191, 9.115], [1.756, 3.048, 10.36], [4.396, 7.618, 10.382], [7.032, 12.185, 10.356], [4.395, 1.52, 10.354], [1.754, 6.099, 10.363], [4.398, 10.664, 10.38], [1.762, -0.003, 10.346], [4.404, 4.571, 10.356], [7.049, 9.144, 10.386], [-0.001, -0.007, 11.527], [2.64, 4.573, 11.538], [5.281, 9.142, 11.576], [0.894, 1.524, 12.759], [3.524, 6.098, 12.773], [6.175, 10.674, 12.828], [3.538, 3.042, 12.772], [6.174, 7.609, 12.823], [3.52, 12.179, 12.76], [3.52, 0.004, 12.793], [6.156, 4.558, 12.803], [3.523, 9.144, 12.855], [2.637, 1.535, 13.719], [5.269, 6.077, 13.726], [2.647, 10.691, 13.822], [5.283, 3.016, 13.746], [2.648, 7.596, 13.79], [5.258, 12.209, 13.712], [5.26, 3.779, 15.614], [7.901, 3.865, 15.261], [7.883, 6.493, 15.548], [7.912, 9.272, 15.591], [7.879, 12.051, 15.5], [7.878, 14.668, 15.335], [5.243, 6.573, 15.649], [5.291, 9.242, 15.113], [10.518, 11.952, 15.668], [10.516, 14.761, 15.642], [3.926, 2.426, 17.563], [6.565, 2.402, 17.568], [6.589, 5.134, 17.589], [6.564, 7.916, 17.583], [6.566, 10.613, 17.584], [6.583, 13.39, 17.594], [9.201, 5.149, 17.588], [9.214, 7.919, 17.584], [9.211, 10.614, 17.582], [9.192, 13.378, 17.593], [5.249, 3.779, 19.596], [7.888, 3.779, 19.596], [7.888, 6.522, 19.596], [7.888, 9.265, 19.596], [7.888, 12.008, 19.596], [7.888, 14.751, 19.596], [5.249, 6.522, 19.596], [5.249, 9.265, 19.596], [10.528, 12.008, 19.596], [10.528, 14.751, 19.596], [3.929, 2.408, 21.542], [6.569, 2.408, 21.542], [6.569, 5.15, 21.542], [6.569, 7.894, 21.542], [6.569, 10.637, 21.542], [6.569, 13.38, 21.542], [9.208, 5.15, 21.542], [9.208, 7.894, 21.542], [9.208, 10.637, 21.542], [9.208, 13.38, 21.542]]}, "notes_on_the_results": {"warnings": ["By PET-MAD's energies of known phases, these two would react, by 0.24 eV an atom. This is their contact before any new phase has grown."]}, "run_times": ["search of a film's placings with PET-MAD (94 atoms): 55 s on 16 vCPUs (Intel Xeon).", "r²SCAN+rVV10 relaxation of a slab, 5 runs (40 to 94 atoms): 37 to 240 s each on 16 vCPUs (AMD EPYC)."]}